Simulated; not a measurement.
{"formula": "La2Pt4ZnAl3", "space_group": "P-4m2", "property": "relaxed structure and formation energy", "method": {"name": "r²SCAN", "program": "our DFT code", "known_error": "On alloys and other crystals with few anions or none in our tests, it missed measured formation enthalpies by 0.05 eV per atom and volumes by 1.5% on average. Its competing phases and elements may have used any of our builds. Put on one zero, their energies agreed within 0.13 meV per atom in nine of ten, but about one magnetic run in fifty ended in another state."}, "notes": ["A learned potential took the relaxation's first steps, and DFT finished it. No distortion of lower symmetry was looked for, except any that an order of spins or orbitals brings, so the crystal may be unstable against one.", "The values with spin–orbit coupling rest on a further run, with no atom moved. All the others leave it out. In our tests on six compounds, our DFT code and VASP differed by 0.01 eV per atom on average in the coupling's effect on the formation energy.", "The hull is built from a list of measured and predicted phases of these elements, in the same method. Most of those were relaxed by a learned potential and then loosely by DFT, which in a few left the potential's cell as it was.", "In our tests the cohesive energies of 22 transition metals missed by 0.4 eV per atom on average, and a compound carries its elements' errors in proportion.", "The states at the Fermi level are averaged over about 0.1 eV.", "A label such as Pt1 counts that element's sites, in the structure's order.", "The formation energy is relative to double hcp La, fcc Pt, hcp Zn and fcc Al.", "Our list of phases has no other structure of this formula, so none was compared."], "caution": "Some of these results are doubtful; see the notes after them.", "values": {"formation_energy_eV_per_atom": -1.115, "energy_above_hull_meV_per_atom": 15, "cohesive_energy_eV_per_atom": 5.4, "band_gap_eV": 0.0, "states_at_fermi_level_per_eV_per_atom": 0.74, "unenhanced_sommerfeld_coefficient_mJ_per_K2_per_mol_of_atoms": 1.75, "density_g_per_cm3": 10.26, "volume_Å3_per_atom": 19.49, "magnetic_order": "none", "formation_energy_with_spin_orbit_eV_per_atom": -1.1, "band_gap_with_spin_orbit_eV": 0.0, "states_at_fermi_level_with_spin_orbit_per_eV_per_atom": 0.7, "dimensions_of_bonding": 3, "is_polar": false, "nearest_neighbours_Å": {"Pt–Al": 2.5, "Pt–Zn": 2.57, "La–Pt": 3.31}, "neighbours": {"La": "8 Pt (4 at 3.31 and 4 at 3.37 Å), 2 Zn at 3.35 Å and 6 Al (2 at 3.35 and 4 at 3.36 Å)", "Pt1 and Pt2": "4 Al at 2.51 Å, 4 Pt at 3.09 Å and 4 La at 3.37 Å [distorted cuboctahedron]", "Pt3": "3 Al (1 at 2.50 and 2 at 2.57 Å), 2 Zn at 2.57 Å and 4 La at 3.31 Å", "Zn": "4 Pt at 2.57 Å, 4 Al at 3.09 Å and 4 La at 3.35 Å [distorted cuboctahedron]", "Al1": "4 Pt at 2.57 Å, 4 Zn at 3.09 Å and 4 La at 3.35 Å [distorted cuboctahedron]", "Al2": "5 Pt (1 at 2.50 and 4 at 2.51 Å) and 4 La at 3.36 Å"}, "shortest_distances_of_other_pairs_Å": {"Al–Al": 3.97}, "lowest_mixture_of_other_formulas": [{"formula": "LaPt2Al2", "space_group": "I4/mmm", "share_of_atoms": 0.625, "formation_energy_eV_per_atom": -1.206, "structure_is_from": "Alexandria"}, {"formula": "La3Pt4Zn4", "space_group": "Immm", "share_of_atoms": 0.183, "formation_energy_eV_per_atom": -0.963, "structure_is_from": "the Materials Project"}, {"formula": "LaPt4Al3", "space_group": "R-3m", "share_of_atoms": 0.133, "formation_energy_eV_per_atom": -1.171, "structure_is_by_analogy": true}, {"formula": "LaPt2Zn4", "space_group": "P4_2/mnm", "share_of_atoms": 0.058, "formation_energy_eV_per_atom": -0.74, "structure_is_from": "Alexandria"}], "energy_above_that_mixture_meV_per_atom": 15}, "structure": {"cell": {"a": 4.368, "c": 10.216}, "sites": [["La", "2g", 0, 0.5, 0.2508], ["Pt", "1a", 0, 0, 0], ["Pt", "1b", 0.5, 0.5, 0], ["Pt", "2g", 0, 0.5, 0.6335], ["Zn", "1c", 0.5, 0.5, 0.5], ["Al", "1d", 0, 0, 0.5], ["Al", "2g", 0, 0.5, 0.8782]], "relaxed_in": "r²SCAN", "before_relaxation": {"source": "a calculated one from the Alexandria database", "space_group": "P-4m2", "cell": {"a": 4.358, "c": 10.392}, "sites": [["La", "2g", 0, 0.5, 0.2513], ["Pt", "1a", 0, 0, 0], ["Pt", "1b", 0.5, 0.5, 0], ["Pt", "2g", 0, 0.5, 0.6356], ["Zn", "1c", 0.5, 0.5, 0.5], ["Al", "1d", 0, 0, 0.5], ["Al", "2g", 0, 0.5, 0.8772]]}}, "notes_on_the_results": {"notes": ["In a separate calculation of its elastic constants at 0 K, a strain lowered the structure's energy, so it came out mechanically unstable. These values are for it undistorted.", "No lower state came from starting with parallel or opposed spins."]}, "run_times": {"relaxation_and_ground_state": ["The learned potential PET-MAD, first guess at the structure, which DFT may not use (10 atoms): 12 s on 4 vCPUs (AMD EPYC).", "Our DFT code, r²SCAN single point, 14 runs (10 atoms): from 12 s (192 k-points, light settings) to 32 s (192 k-points, spin-polarised, light settings) on 4 vCPUs (AMD EPYC), summing to 4.8 min.", "Our DFT code, r²SCAN single point, 4 runs (20 atoms, spin-polarised, light settings): from 19 s (98 k-points) to 23 s (96 k-points) on 16 vCPUs (AMD EPYC), summing to 82 s.", "Our DFT code, r²SCAN relaxation (10 atoms, 196 k-points, 4 steps): 25 s on 4 vCPUs (AMD EPYC).", "Our DFT code, r²SCAN relaxation (10 atoms, 432 k-points, 5 steps): 16 s on 16 vCPUs (AMD EPYC).", "Our DFT code, r²SCAN single point with band energies (10 atoms, 256 k-points, bands at 115 k-points): 14 s on 16 vCPUs (AMD EPYC).", "Our DFT code, r²SCAN single point with density of states (10 atoms, 147 k-points, 1,176-point k-mesh for the density of states): 8 s on 16 vCPUs (AMD EPYC).", "Our DFT code, r²SCAN+SOC single point with density of states (10 atoms, 147 k-points, 1,176-point k-mesh for the density of states): 32 s on 16 vCPUs (AMD EPYC).", "Together these used 62 vCPU-minutes."]}}